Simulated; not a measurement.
{"step": "Ti(NH2)F2* → Ti(NH)F2* + H*", "face": "TiN(100)", "about": "Part of a network of reactions for the thermal atomic layer deposition of TiN on itself. The slab was cut from the crystal at rev-vdW-DF2's lattice (a = 4.230 Å), and is 6.4 Å thick, with its lowest 50% of atoms held and N and Ti outermost. In rev-vdW-DF2 it had the lowest surface energy of 6 endings with the film's own formula, of 6 low-index faces that aren't polar, each in its smallest cell. In rev-vdW-DF2's tests of this slab with Cl, CO and an adatom, a finer k-mesh than the energies' moved an energy of adsorption by up to 0.03 eV (1.4%), a wider cell (where the site was the same) by 0.010 eV (0.5%), and more held layers by 0.12 eV (6.2%), where the percentages are of those energies' mean size. Its low work function can bring the program's warning of density in the vacuum, but 7.5 Å more vacuum moved the energies of NH₃, NH₂ and Br by under 0.001 eV (0.1% of their binding). Vibrations are taken on a rigid slab, so by the reduced mass the stretch of a bond to one of its N, other than H's, can be a quarter or more too low.", "method": "Plane-wave PAW DFT in our DFT code. rev-vdW-DF2 made the structures and vibrations, from starts that learned potentials proposed, and r²SCAN+rVV10, optB88-vdW and RPBE are single points on those structures. optB88-vdW is close kin to rev-vdW-DF2, so their agreement shows little, and RPBE has no dispersion, so it binds large fragments too weakly. A star marks what is adsorbed. Each fragment is alone in its cell on a clean face, where a film that grows is crowded and rough. Energies are electronic, with no zero-point energy unless they say so. The slab is Ti48N48, with its lowest 48 atoms held, in a cell of 1.07 nm² by 22.5 Å, with a dipole correction. Its k-mesh is 2×2 shifted for structures and 3×3 for energies, which are extrapolated from a Gaussian smearing of 0.2 eV. Each energy had a search for lower electronic states. rev-vdW-DF2's also tested for a magnet, and the other methods have spin only where it found one. Wavenumbers are with the slab held still, so by the reduced mass the stretch of a bond to one of its atoms is too low, by up to about half where that atom is much the lighter. Reactants and products are each at their lowest found, and apart, from runs that aren't among those timed here. Atoms count as bonded within 1.22 times the sum of their covalent radii plus 0.1 Å, and hollows of different stacking aren't told apart.", "search": "The learned potential PET-MAD began 18 scans and 40 guesses with the bonds half made, and refined the lowest, which it also tried at 24 other places. Another learned potential climbed from 32 copies of the lowest tops. DFT tried 4 of the lowest paths, and a lower one may exist. Moves between sites and conformers are taken to be faster than the step. One calculator jumped between all these structures, which is the likely cause of any warning on its trajectory's energy.", "known_errors": ["Against 15 barriers of small molecules on Ru, Rh, Ir and NiAl, derived from measurements (three are those of functionals that match molecular beams, one of them RPBE), the mean absolute error was 0.41 eV (46% of the mean size) in rev-vdW-DF2, 0.50 (55%) in r²SCAN+rVV10, 0.35 (39%) in optB88-vdW and 0.16 (18%) in RPBE. On average rev-vdW-DF2 put the 7 from the gas 0.56 eV (77%) too low, the 5 splittings on the surface 0.29 eV (31%) too low and the 3 recombinations 0.28 eV (22%) too high. In rev-vdW-DF2, 29 differences between them of over 0.2 eV (0.87 on average) were 58% off, and 86% had the right sign. So rev-vdW-DF2 missed our pass mark (0.2 eV and 25%, with differences under 50% off and 85% right in sign). RPBE met it. Trends between faces are barely tested. No measured case had a halogen, a precursor or a large ligand, or was on Mo or a silicide.", "In all 26 whole reactions that were checked against tabulated enthalpies (of metal halides, carbonyls and RuO₄), all four methods put the way from the gaseous precursor to the film too far uphill, by a mean 1.6 to 1.9 eV a molecule (47% to 57% of the mean size). Their spread doesn't show this error, and how it's shared among the steps is unknown.", "A random 162 steps were searched again on PET-MAD alone, about three times as hard and from another seed. In rev-vdW-DF2 its top was over 0.1 eV lower (about 14% of a typical barrier) in 24, and that much higher in 11. Only 10 of the lower ones were converged saddles that lead to the products, and those were at most 0.5 eV lower.", "As a test of the program alone, VASP made r²SCAN+rVV10 single points on the same structures for 1099 steps of smaller fragments without spin. Its barriers differed from our DFT code's by a mean 0.004 eV (0.6% of their mean size), and by at most 0.03."], "outcome": "The top is a saddle that was converged on DFT's forces, with a negative curvature along its mode. DFT relaxations from its two sides gave the structures before and after it. Those could stop at 0.05 eV/Å, so either may be a shelf and no true minimum.", "top_above_the_reactants_eV": {"rev-vdW-DF2": 0.9, "r²SCAN+rVV10": 1.06, "optB88-vdW": 0.97, "RPBE": 0.97, "range": "0.16 eV, 16% of their mean size (0.16 eV without RPBE)"}, "reaction_energy_eV": {"rev-vdW-DF2": 0.46, "r²SCAN+rVV10": 0.46, "optB88-vdW": 0.39, "RPBE": 0.26, "range": "0.20 eV, 51% of their mean size (0.07 eV without RPBE)", "signs": "agree"}, "rates": {"about": "By transition-state theory, at kT/h over the highest in free energy of the top and the two sides, with no tunnelling, diffusion or count of equivalent paths. Where two fragments meet, a constant is per site, and is to be multiplied by both coverages. The adsorbate's atoms vibrate harmonically on a rigid slab, with imaginary modes and those under 50 cm⁻¹ raised to that, which understates the entropy of what is loosely bound.", "°C": [200, 300, 400], "forward": {"rev-vdW-DF2_zero_point_change_to_the_top_eV": -0.16, "rev-vdW-DF2_prefactor_over_the_top_at_300_°C_per_s": "3.7e+12", "log10_rate_constant_per_s": {"rev-vdW-DF2": [4.6, 6.0, 7.0], "r²SCAN+rVV10": [3.0, 4.7, 5.9], "optB88-vdW": [3.9, 5.4, 6.5], "RPBE": [3.9, 5.4, 6.5], "range": [1.6, 1.3, 1.1], "range_without_RPBE": [1.6, 1.3, 1.1]}}, "backward": {"rev-vdW-DF2_zero_point_change_to_the_top_eV": 0.02, "rev-vdW-DF2_prefactor_over_the_top_at_300_°C_per_s": "1.7e+12", "log10_rate_constant_per_s": {"rev-vdW-DF2": [7.3, 8.2, 8.8], "r²SCAN+rVV10": [5.7, 6.8, 7.6], "optB88-vdW": [5.8, 6.9, 7.7], "RPBE": [4.5, 5.8, 6.8], "range": [2.8, 2.4, 2.0], "range_without_RPBE": [1.6, 1.4, 1.2]}}}, "in_rev-vdW-DF2": {"apart": {"Ti(NH2)F2*": "Ti to 1 N and 4 Ti; F to 1 Ti (×2); N to 1 Ti", "Ti(NH)F2*": "Ti to 1 N and 4 Ti; F to 1 Ti; N to 1 Ti", "H*": "H to 1 Ti"}, "along_the_path": {"before": {"eV_against_the_top_on_the_structures_mesh": -0.89, "parting_N4–H5_Å": 1.02, "bonded": "Ti to 1 N and 4 Ti; F to 1 Ti (×2); N to 1 Ti"}, "top": {"eV_against_the_top_on_the_structures_mesh": 0.0, "parting_N4–H5_Å": 1.42, "bonded": "Ti to 1 N and 4 Ti; F to 1 Ti (×2); N to 1 Ti; H to 1 N and 1 Ti"}, "after": {"eV_against_the_top_on_the_structures_mesh": -0.14, "parting_N4–H5_Å": 1.95, "bonded": "Ti to 1 N and 4 Ti; F to 1 Ti (×2); N to 1 Ti; H to 1 N"}}, "at_the_top": {"bonds_to_the_slab_Å": {"Ti1–N(s)": [1.92], "Ti1–Ti(s)": [2.76, 2.94, 2.99, 3.26], "F2–Ti(s)": [2.32], "F3–Ti(s)": [2.19], "N4–Ti(s)": [2.28], "H5–N(s)": [1.23], "H5–Ti(s)": [2.1]}, "own_bonds_Å": {"Ti1–F2": 1.91, "Ti1–F3": 1.89, "Ti1–N4": 1.89, "N4–H6": 1.03}, "bader_charge_e": -0.2, "bader_charges_e": {"Ti1": 1.88, "F2": -0.75, "F3": -0.73, "N4": -1.38, "H5": 0.43, "H6": 0.34}, "work_function_eV": {"clean": 3.17, "with_it": 3.36}, "d_band_centre_of_the_bonded_atoms_when_clean_eV": 0.79, "largest_move_of_a_slab_atom_Å": 0.18, "wavenumbers_cm-1": "1175i 104 113 147 166 177 222 232 329 434 514 524 570 651 713 1090 1371 3382", "structure_Å": "Ti1 0.00 0.00 1.90; F2 -0.15 -1.88 2.20; F3 1.83 0.41 2.10; N4 -1.17 1.47 2.07; H5 -2.25 1.52 1.14; H6 -1.33 2.12 2.85; Ti(s) 0.14 -2.25 -0.07; Ti(s) -0.62 2.12 -0.05; Ti(s) 1.89 0.35 -0.08; Ti(s) -2.46 -0.58 -0.16; N(s) -0.29 -0.09 0.01; N(s) -2.81 1.57 0.05"}}, "run_times": ["a search for a fragment's poses with the learned potential PET-MAD (102 atoms): 302 s on 16 vCPUs (Intel Xeon).", "a search for a step's saddles with the learned potential PET-MAD (102 atoms): 599 s on 16 vCPUs (Intel Xeon).", "rev-vdW-DF2 search for a saddle and its ends in our DFT code, with the learned potential PET-MAD choosing the steps, 2 runs (102 atoms): 578 to 1,694 s each on 16 vCPUs (AMD EPYC, Intel Xeon).", "rev-vdW-DF2 relaxation of a slab in our DFT code (96 atoms): 72 s on 16 vCPUs (Intel Xeon).", "rev-vdW-DF2 single point on a slab in our DFT code, with a search for lower electronic states, 3 runs (96 to 102 atoms): 50 to 562 s each on 16 vCPUs (AMD EPYC, Intel Xeon).", "r²SCAN+rVV10 single point on a slab in our DFT code, with a search for lower electronic states, 2 runs (96 to 102 atoms): 131 to 147 s each on 16 vCPUs (AMD EPYC).", "optB88-vdW single point on a slab in our DFT code, with a search for lower electronic states, 2 runs (96 to 102 atoms): 105 to 110 s each on 16 vCPUs (AMD EPYC, Intel Xeon).", "RPBE single point on a slab in our DFT code, with a search for lower electronic states, 2 runs (96 to 102 atoms): 47 s each on 16 vCPUs (AMD EPYC, Intel Xeon).", "searches for saddles and their ends with a learned potential, and not DFT (102 atoms): 19 s on one shared H100.", "rev-vdW-DF2 force constants of an adsorbate by finite differences in our DFT code (102 atoms): 890 s on 16 vCPUs (Intel Xeon)."]}